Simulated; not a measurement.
{"formula": "Mg8Ir4B", "space_group": "Fd-3m", "property": "relaxed structure and formation energy", "method": {"name": "r²SCAN", "program": "our DFT code", "known_error": "On alloys and other crystals with few anions or none in our tests, it missed measured formation enthalpies by 0.05 eV per atom and volumes by 1.5% on average. Its competing phases and elements may have used any of our builds. Put on one zero, their energies agreed within 0.13 meV per atom in nine of ten, but about one magnetic run in fifty ended in another state."}, "notes": ["A learned potential took the relaxation's first steps, and DFT finished it. No distortion of lower symmetry was looked for, except any that an order of spins or orbitals brings, so the crystal may be unstable against one.", "The values with spin–orbit coupling rest on a further run, with no atom moved. All the others leave it out. In our tests on six compounds, our DFT code and VASP differed by 0.01 eV per atom on average in the coupling's effect on the formation energy.", "The hull is built from a list of measured and predicted phases of these elements, in the same method. Most of those were relaxed by a learned potential and then loosely by DFT, which in a few left the potential's cell as it was.", "In our tests the cohesive energies of 22 transition metals missed by 0.4 eV per atom on average, and a compound carries its elements' errors in proportion.", "The states at the Fermi level are averaged over about 0.1 eV.", "A label such as Mg1 counts that element's sites, in the structure's order.", "The formation energy is relative to hcp Mg, fcc Ir and α-rhombohedral B.", "Our list of phases has no other structure of this formula, so none was compared."], "structure": {"origin_choice": 2, "cell": {"a": 12.157}, "sites": [["Mg", "16c", 0, 0, 0], ["Mg", "48f", 0.4195, 0.125, 0.125], ["Ir", "32e", 0.2224, 0.2224, 0.2224], ["B", "8a", 0.125, 0.125, 0.125]], "relaxed_in": "r²SCAN", "before_relaxation": {"source": "a guess, made by putting other elements into another crystal's structure, and relaxing or resizing it with learned potentials", "space_group": "Fd-3m", "origin_choice": 2, "cell": {"a": 12.148}, "sites": [["Mg", "16c", 0, 0, 0], ["Mg", "48f", 0.421, 0.125, 0.125], ["Ir", "32e", 0.2218, 0.2218, 0.2218], ["B", "8a", 0.125, 0.125, 0.125]]}}, "values": {"formation_energy_eV_per_atom": -0.419, "energy_above_hull_meV_per_atom": 15, "cohesive_energy_eV_per_atom": 4.14, "band_gap_eV": 0.0, "states_at_fermi_level_per_eV_per_atom": 0.36, "unenhanced_sommerfeld_coefficient_mJ_per_K2_per_mol_of_atoms": 0.85, "density_g_per_cm3": 7.2, "volume_Å3_per_atom": 17.28, "magnetic_order": "none", "formation_energy_with_spin_orbit_eV_per_atom": -0.397, "band_gap_with_spin_orbit_eV": 0.0, "states_at_fermi_level_with_spin_orbit_per_eV_per_atom": 0.38, "dimensions_of_bonding": 3, "is_polar": false, "nearest_neighbours_Å": {"Ir–B": 2.05, "Mg–B": 2.63, "Mg–Ir": 2.7}, "neighbours": {"Mg1": "2 B at 2.63 Å, 6 Ir at 2.75 Å and 6 Mg at 2.98 Å", "Mg2": "4 Ir (2 at 2.70 and 2 at 2.92 Å) and 6 Mg (2 at 2.98 and 4 at 3.13 Å)", "Ir": "1 B at 2.05 Å and 9 Mg (3 at 2.70, 3 at 2.75 and 3 at 2.92 Å)", "B": "4 Ir at 2.05 Å and 4 Mg at 2.63 Å"}, "shortest_distances_of_other_pairs_Å": {"Ir–Ir": 3.35}, "lowest_mixture_of_other_formulas": [{"formula": "Mg3Ir", "space_group": "P6_3cm", "share_of_atoms": 0.615, "formation_energy_eV_per_atom": -0.35, "structure_is_from": "the Materials Project"}, {"formula": "Mg2Ir2B", "space_group": "Immm", "share_of_atoms": 0.385, "formation_energy_eV_per_atom": -0.568, "structure_is_by_analogy": true}], "energy_above_that_mixture_meV_per_atom": 15}, "notes_on_the_results": {"notes": ["The relaxed crystal is itself among the listed phases, one built by analogy with a form of Mg₈Rh₄B.", "No lower state came from starting with parallel or opposed spins."]}, "run_times": {"relaxation_and_ground_state": ["The learned potential PET-MAD, first guess at the structure, which DFT may not use (26 atoms): 10 s on 4 vCPUs (AMD EPYC).", "Our DFT code, r²SCAN single point, 6 runs (26 atoms): from 21 s (4×4×4 k-mesh, light settings) to 61 s (4×4×4 k-mesh, spin-polarised, light settings) on 4 vCPUs (Intel Xeon), summing to 4.0 min.", "Our DFT code, r²SCAN single point, 5 runs: from 13 s (26 atoms, 6×6×6 k-mesh) to 59 s (52 atoms, 32 k-points, spin-polarised, light settings) on 16 vCPUs (Intel Xeon), summing to 2.5 min.", "Our DFT code, r²SCAN relaxation, 2 runs (26 atoms): 14 s (4×4×4 k-mesh, 5 steps) and 17 s (5×5×5 k-mesh, 3 steps) on 16 vCPUs (Intel Xeon).", "Our DFT code, r²SCAN single point with band energies (26 atoms, 5×5×5 k-mesh, bands at 29 k-points): 13 s on 16 vCPUs (Intel Xeon).", "Our DFT code, r²SCAN single point with density of states (26 atoms, 4×4×4 k-mesh, 8×8×8 k-mesh for the density of states): 17 s on 16 vCPUs (Intel Xeon).", "Our DFT code, r²SCAN+SOC single point with density of states (26 atoms, 4×4×4 k-mesh, 8×8×8 k-mesh for the density of states): 50 s on 16 vCPUs (Intel Xeon).", "Together these used 87 vCPU-minutes."]}}